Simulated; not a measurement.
{"formula": "Ca3Fe3SbSi2O14", "space_group": "P321", "property": "piezoelectric response", "method": {"name": "r²SCAN+U (U = 2.5 eV on Fe), from the Berry phases and stresses of strained cells, the Born charges and the vibrations at Γ, at 0 K", "program": "dft", "known_error": "In our tests of r²SCAN on three crystals like wurtzite, d₃₃ was 2 to 20% from the measured one, and a soft crystal's coefficients, or those whose electrons' and atoms' parts largely cancel, can be much further off; none of those tests was on a magnet."}, "notes": ["The values leave out spin–orbit coupling.", "The remaining notes are on the crystal's structure and ground state.", "In our tests on oxides, the gap in r²SCAN with a U missed measured ones by 0.5 eV on average, and was about as often too wide as too narrow.", "r²SCAN+U can choose the wrong magnetic order, or give one to a crystal that really has none."], "caution": "Some of these results are doubtful; see the notes after them.", "values": {"largest_longitudinal_e_C_per_m2": null, "largest_longitudinal_d_pC_per_N": null, "largest_shear_d_pC_per_N": null, "size_of_hydrostatic_d_pC_per_N": null, "largest_longitudinal_g_mV_m_per_N": null, "largest_thickness_coupling_k2_percent": null, "largest_shear_thickness_coupling_k2_percent": null, "largest_clamped_film_e31f_C_per_m2": null, "largest_harvesting_figure_GPa": null, "e_C_per_m2": null, "d_pC_per_N": null}, "structure": {"cell": {"a": 8.125, "c": 5.078}, "sites": [["Ca", "3e", 0.4268, 0, 0], ["Fe", "3f", 0.7499, 0, 0.5], ["Sb", "1a", 0, 0, 0], ["Si", "2d", "1/3", "2/3", 0.4467], ["O", "2d", "1/3", "2/3", 0.762], ["O", "6g", 0.0784, 0.2227, 0.7673], ["O", "6g", 0.1548, 0.6766, 0.3099]], "relaxed_in": "r²SCAN+U (U = 2.5 eV on Fe)", "starting_structure": "a calculated one from the Materials Cloud three-dimensional crystals database, as copied in the data set Massive Atomic Diversity"}, "ground_state": {"method": "r²SCAN+U", "program": "dft", "energy_above_hull_meV_per_atom": 42, "magnetic_order": "ferrimagnetic", "kind_of_order_is_decided_in_this_method": false}, "notes_on_the_results": {"notes": ["No reliable coefficients were found. The lowest vibration at Γ has a frequency of 15i cm⁻¹, which is within its error of zero, so the calculation can't tell whether the crystal would distort. That vibration's kinetic energy is 78% O and 20% Ca.", "The remaining notes are on the crystal's structure and ground state.", "The magnetic order is undecided, since most of the net moment is that of Fe spins, alone or in chains or layers, on which the other spins' couplings largely cancel, and no order was obtained that differs only in that these alternate.", "A non-collinear magnetic order, of which none was calculated, is likely to be lower."]}, "run_times": {"this_property": ["r²SCAN+U finite-difference Γ-point phonons with their ground state (23 atoms, 36 k-points, spin-polarised): 24 min on 16 vCPUs (AMD EPYC).", "r²SCAN+U single point with Berry-phase polarisation, 70 runs (23 atoms, 45 k-points, spin-polarised): 66 s to 2.0 min each on 16 vCPUs (AMD EPYC), summing to 89 min.", "HSE06 single point (23 atoms, 9 k-points, spin-polarised): 30 s on 16 vCPUs (AMD EPYC).", "HSE06 DFPT permittivity and Born charges with their ground state (23 atoms, 9 k-points, spin-polarised): 7.3 min on 16 vCPUs (AMD EPYC).", "Together these used 32 vCPU-hours."]}}